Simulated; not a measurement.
{"formula": "SrCaZnAsP", "space_group": "Cmc2_1", "property": "Pockels effect", "method": {"name": "r²SCAN perturbation theory for χ⁽²⁾, the Raman tensors, the Born charges and the vibrations at Γ, in a clamped cell at 0 K and at low optical frequency", "program": "The DFT code, with our own scripts for combining those by Veithen, Gonze and Ghosez's formula", "known_error": "In our tests on three crystals whose gaps in r²SCAN are under 1.5 eV, CdSe's r was 0.9 times the measured one, GaAs's 1.4 times, and CuCl's had the wrong sign."}, "notes": ["r is in Voigt's notation, with x, y and z along a, b and c. Symmetry gives the entries that aren't listed, and all change sign in the inverted crystal.", "Each largest value is over all polarisations of the light and directions of the field. The field's sense, which isn't given, is the one that makes r positive, and its parts' signs follow that.", "A field E changes the refractive index n by −n³rE/2.", "The remaining notes are on the crystal's structure and ground state.", "The gap in r²SCAN is typically 20 to 30% too narrow, by our tests."], "values": {"largest_r_pm_per_V": 0.86, "largest_n3r_pm_per_V": 21.4, "largest_n3r_over_the_permittivity_along_the_field_pm_per_V": 1.25, "of_the_largest_r": {"light_polarised": "along b", "field": "along c", "electrons_part_pm_per_V": 0.27, "ions_part_pm_per_V": 0.6, "clamped_permittivity_along_the_field": 17.1, "vibrations_that_give_most": [{"frequency_cm-1": 88, "part_pm_per_V": 0.42, "kinetic_energy": "55% on Zn, 23% on Sr and 22% on As"}, {"frequency_cm-1": 110, "part_pm_per_V": 0.32, "kinetic_energy": "34% on Sr, 26% on As, 20% on Zn and 15% on Ca"}, {"frequency_cm-1": 247, "part_pm_per_V": -0.28, "kinetic_energy": "63% on P and 32% on Ca"}]}, "r_pm_per_V": {"r23": -0.86, "r13": -0.52, "r33": 0.4, "r42": -0.17, "r51": -0.01}, "electrons_parts_pm_per_V": {"r23": -0.27, "r13": 0.03, "r33": -0.67, "r42": -0.26, "r51": 0.03}, "ions_parts_pm_per_V": {"r23": -0.6, "r13": -0.55, "r33": 1.08, "r42": 0.09, "r51": -0.04}, "refractive_indices_for_light_polarised": {"along a": 2.994, "along b": 2.917, "along c": 2.931}}, "structure": {"cell": {"a": 4.223, "b": 16.565, "c": 6.88}, "sites": [["Sr", "4a", 0, 0.1988, 0], ["Ca", "4a", 0, 0.0244, 0.2975], ["Zn", "4a", 0, 0.4095, 0.1443], ["As", "4a", 0, 0.1642, 0.5471], ["P", "4a", 0, 0.443, 0.5058]], "relaxed_in": "r²SCAN", "starting_structure": "a calculated one from the Open Quantum Materials Database"}, "ground_state": {"method": "r²SCAN", "program": "dft", "energy_above_hull_meV_per_atom": 0, "magnetic_order": "none"}, "notes_on_the_results": {"notes": ["The electrons' response keeps r²SCAN's own gap, which is about 1.1 eV on its k-mesh, though a mesh can miss the band edges. The cell is clamped, as above its acoustic resonances, so the part that a piezoelectric strain adds is left out.", "The product n³r is largest for about the same light and field as r.", "The ratio of n³r to the clamped permittivity along the field is largest for about the same light and field as r."]}, "run_times": {"this_property": ["r²SCAN DFPT Raman tensors and χ⁽²⁾ with their ground state (10 atoms, 48 k-points, 384-point k-mesh for the density and further k-points of its own for the field's response): 12 min on 16 vCPUs (Intel Xeon).", "r²SCAN DFPT Γ-point phonons, permittivity and Born charges with their ground state (10 atoms, 135 k-points, further k-points of its own for the field's response): 58 s on 16 vCPUs (AMD EPYC).", "Together these used 3.4 vCPU-hours."]}}